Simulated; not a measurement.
{"formula": "Sr2P6O17", "space_group": "P2_1", "property": "second-order optical susceptibility", "method": {"name": "r²SCAN perturbation theory to third order, for the electrons at low frequency with the ions held", "program": "The DFT code, with our own scripts for the figures over directions", "known_error": "In our tests on 17 crystals with gaps over 1.5 eV in r²SCAN, a main entry was typically 15% from the one measured with infrared light and at worst 3 times it, in NaNO₂, and small entries were far rougher."}, "notes": ["The response has local fields but no excitons, and keeps r²SCAN's own gap, which is about 6.3 eV on its k-mesh, though a mesh can miss the band edges.", "d is half of χ⁽²⁾, in Voigt's notation with x along a, y along b and z normal to both. Symmetry, and Kleinman's at low frequency, gives the entries that aren't listed, and all change sign in the inverted crystal.", "A powder's d is Kurtz and Perry's root mean square over orientations, which ignores phase matching. The largest d is a size, without its sign.", "Miller's ratio is the powder's d over the cube of the mean linear susceptibility.", "The remaining notes are on the crystal's structure and ground state.", "The gap in r²SCAN is typically 20 to 30% too narrow, by our tests."], "values": {"powder_d_pm_per_V": 0.18, "largest_d_with_pump_and_harmonic_polarised_alike_pm_per_V": 0.29, "light_polarised_for_that_d": "along b", "d_pm_per_V": {"d22": -0.29, "d23": 0.13, "d14": -0.13, "d16": 0.1}, "refractive_indices_for_light_polarised": {"along b": 1.582, "at θ = 29° from z and φ = 0° from x": 1.584, "at θ = 61° from z and φ = 180° from x": 1.59}, "miller_ratio_pm_per_V": 0.053}, "structure": {"cell": {"a": 7.189, "b": 13.318, "c": 7.204, "beta": 105.33}, "sites": [["Sr", "2a", 0.19, 0, 0.3784], ["Sr", "2a", 0.2155, 0.7143, 0.6716], ["P", "2a", 0.0134, 0.7799, 0.1016], ["P", "2a", 0.2425, 0.4595, 0.0228], ["P", "2a", 0.2592, 0.4911, 0.4466], ["P", "2a", 0.318, 0.2695, 0.4985], ["P", "2a", 0.3243, 0.9666, 0.8817], ["P", "2a", 0.34, 0.1811, 0.8839], ["O", "2a", 0.079, 0.8212, 0.3], ["O", "2a", 0.0946, 0.552, 0.4727], ["O", "2a", 0.1238, 0.1846, 0.8908], ["O", "2a", 0.1443, 0.5239, 0.8617], ["O", "2a", 0.1464, 0.7505, 0.9882], ["O", "2a", 0.1521, 0.3537, 0.031], ["O", "2a", 0.1693, 0.1924, 0.4134], ["O", "2a", 0.2064, 0.3754, 0.4618], ["O", "2a", 0.2269, 0.979, 0.0359], ["O", "2a", 0.2553, 0.5065, 0.2223], ["O", "2a", 0.2469, 0.9033, 0.7091], ["O", "2a", 0.3517, 0.076, 0.7856], ["O", "2a", 0.3634, 0.2614, 0.7338], ["O", "2a", 0.4564, 0.5155, 0.5623], ["O", "2a", 0.455, 0.435, 0.0198], ["O", "2a", 0.479, 0.1921, 0.0709], ["O", "2a", 0.4942, 0.7748, 0.5459]], "relaxed_in": "r²SCAN", "starting_structure": "a measured one from the Crystallography Open Database"}, "ground_state": {"method": "r²SCAN", "program": "dft", "energy_above_hull_meV_per_atom": 0, "magnetic_order": "none"}, "run_times": {"this_property": ["r²SCAN DFPT Raman tensors and χ⁽²⁾ with their ground state (50 atoms, 6 k-points, 24-point k-mesh for the density and further k-points of its own for the field's response): 5.2 min on 16 vCPUs (Intel Xeon)."]}}